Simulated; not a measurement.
{"formula": "Ca2Al3Ge", "space_group": "R-3m", "property": "electric field gradients and quadrupole couplings", "method": {"name": "r²SCAN", "program": "dft", "known_error": "In our tests on 74 crystals, 83 quadrupole couplings of various elements lay typically 10% from the measured ones, and within 25% four times in five, though small ones can be far off."}, "notes": ["The gradients are for atoms at rest. Vzz is the tensor's principal value of largest size. A coupling is the size of eQVzz/h, for the isotope's tabulated quadrupole moment Q (Stone, IAEA, INDC(NDS)-0833, 2021)."], "caution": "Some of these results are doubtful; see the notes after them.", "structure": {"cell": {"a": 5.512, "c": 14.13}, "sites": [["Ca", "6c", 0, 0, 0.3761], ["Al", "9d", 0.5, 0, 0.5], ["Ge", "3a", 0, 0, 0]], "relaxed_in": "r²SCAN", "starting_structure": "a calculated one from the Alexandria database"}, "values": {"sites": {"Ca": {"Vzz_1e21_V_per_m2": -0.73, "asymmetry": 0.0, "isotope": "43Ca", "quadrupole_coupling_size_MHz": 0.724, "highest_NQR_line_MHz": 0.155}, "Al": {"Vzz_1e21_V_per_m2": 1.99, "asymmetry": 0.55, "Vzz_axis": "towards a neighbouring Ge", "isotope": "27Al", "quadrupole_coupling_size_MHz": 7.07, "highest_NQR_line_MHz": 2.01}, "Ge": {"Vzz_1e21_V_per_m2": 6.27, "asymmetry": 0.0, "isotope": "73Ge", "quadrupole_coupling_size_MHz": 29.7, "highest_NQR_line_MHz": 4.95}}}, "ground_state": {"method": "r²SCAN", "program": "dft", "energy_above_hull_meV_per_atom": 53, "magnetic_order": "none"}, "notes_on_the_results": {"notes": ["By Löwdin's projections, Al's p orbital along the axis of Vzz holds 0.64 electrons, and the two across it 0.81 each on average. These counts move charge from anions to cations, so they compare only between sites with like neighbours, and to about 0.03 electron. In our tests an imbalance of under 0.2 electron followed the gradient poorly.", "At Ca and Ge, a coarser mesh of k-points may change the gradient by up to a quarter, or by 0.04 × 10²¹ V/m² where it is small."]}, "run_times": {"this_property": ["r²SCAN single point with electric field gradients (6 atoms, 15×15×15 k-mesh): 9 s on 16 vCPUs (AMD EPYC).", "r²SCAN single point with electric field gradients (6 atoms, 12×12×12 k-mesh): 18 s on 4 vCPUs (AMD EPYC).", "r²SCAN single point (6 atoms, 9×9×9 k-mesh): 11 s on 4 vCPUs (AMD EPYC).", "Together these used 4.3 vCPU-minutes."]}}